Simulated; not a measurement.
{"step": "CoH(PF3)4* → Co(PF3)4* + H*", "covered_by": "Si*, 24 in the cell, or 16.1 a nm²", "face": "CoSi₂(111)", "about": "Part of a network of reactions for the thermal atomic layer deposition of CoSi2 on itself. The slab was cut from the crystal at rev-vdW-DF2's lattice (a = 5.349 Å), and is 10.7 Å thick, with its lowest 50% of atoms held and Si outermost. In rev-vdW-DF2 it had the lowest surface energy of 18 endings of 9 low-index faces that aren't polar, each in its smallest cell, at chemical potentials midway between those of the film's equilibria with its two neighbouring solids. In rev-vdW-DF2's tests of this slab with Cl, CO and an adatom, a finer k-mesh than the energies' moved an energy of adsorption by up to 0.02 eV (1.6%), a wider cell (where the site was the same) by 0.01 eV (1.2%), and more held layers by 0.09 eV (7.5%), where the percentages are of those energies' mean size.", "method": "Plane-wave PAW DFT in our DFT code. rev-vdW-DF2 made the structures and vibrations, from starts that learned potentials proposed, and r²SCAN+rVV10, optB88-vdW and RPBE are single points on those structures. optB88-vdW is close kin to rev-vdW-DF2, so their agreement shows little. RPBE has no dispersion, so it binds large fragments too weakly, to the slab and to each other. A star marks what is adsorbed. Energies are electronic, with no zero-point energy unless they say so. PET-MAD ran with D3 dispersion. The slab is Co48Si96, with its lowest 72 atoms held, in a cell of 1.49 nm² by 35 Å, with a dipole correction. Its k-mesh is 2×2 shifted for structures and 3×3 shifted for energies, which are extrapolated from a Gaussian smearing of 0.2 eV. Each energy had a search for lower electronic states. rev-vdW-DF2's also tested for a magnet, and the other methods have spin only where it found one. In a bond or a structure the slab's atoms are marked (s) and the layer's (l), and z is from the slab's highest atom under the layer alone. Atoms count as bonded within 1.22 times the sum of their covalent radii plus 0.1 Å, and hollows of different stacking aren't told apart. Wavenumbers are with the slab held still, so by the reduced mass the stretch of a bond to one of its atoms is too low, by up to about half where that atom is much the lighter. The layer is held still too, so the stretch of a heavy atom's bond to one of its light atoms can be several times too low. The layer serves as the surface. Its atoms stay near their places in the lowest arrangement found in which all touch the slab, and none of the slab's moves by over about 1.8 Å. Each energy is taken against that layer alone. Whatever the equation names is added to the whole layer. Whether such a layer would form, or last at a process's temperature, isn't tested here. Each reactant and product is at its lowest found, in a cell of its own with the whole layer. But CoH(PF3)4* was sought by landing the free molecule, so a lower form may lie behind a barrier. A path may pass through such a form, and the values still count from the given one.", "the_layer_alone_in_rev-vdW-DF2": {"copies_by_their_bonds": {"Si to 1 Si": 12, "Si to 1 Co and 3 Si": 12}, "contacts_of_bonding_length_between_copies": {"Si–Si": 36}}, "search": "The learned potential PET-MAD began 18 scans and 40 guesses with the bonds half made, and refined the lowest. DFT tried 2 of its lowest paths, and a lower one may exist. Moves between sites are taken to be faster than the step.", "known_errors": ["Against 15 barriers of small molecules on Ru, Rh, Ir and NiAl, derived from measurements (three are those of functionals that match molecular beams, one of them RPBE), the mean absolute error was 0.41 eV (46% of the mean size) in rev-vdW-DF2, 0.50 (55%) in r²SCAN+rVV10, 0.35 (39%) in optB88-vdW and 0.16 (18%) in RPBE. On average rev-vdW-DF2 put the 7 from the gas 0.56 eV (77%) too low, the 5 splittings on the surface 0.29 eV (31%) too low and the 3 recombinations 0.28 eV (22%) too high. In rev-vdW-DF2, 29 differences between them of over 0.2 eV (0.87 on average) were 58% off, and 86% had the right sign. So rev-vdW-DF2 missed our pass mark (0.2 eV and 25%, with differences under 50% off and 85% right in sign). RPBE met it. Trends between faces are barely tested. No measured case had a halogen, a precursor or a large ligand, or was on Mo or a silicide.", "In all 26 whole reactions that were checked against tabulated enthalpies (of metal halides, carbonyls and RuO₄), all four methods put the way from the gaseous precursor to the film too far uphill, by a mean 1.6 to 1.9 eV a molecule (47% to 57% of the mean size). Their spread doesn't show this error, and how it's shared among the steps is unknown.", "That check is of clean faces. Among spectators only two values were checked, water's binding among O on Ru and CO's barrier to burning among O on Rh (with 0.44 of a layer, against the measured 0.5), and the mean absolute error was 0.18 eV (20% of the mean size) in rev-vdW-DF2, 0.33 (37%) in r²SCAN+rVV10, 0.18 (21%) in optB88-vdW and 0.27 (30%) in RPBE. These are too few for a pass.", "A lower arrangement may exist. A fragment that is no step's reactant has seldom had such a start.", "Of 161 random states and tops on covered faces, a search twice as long from another seed found one lower by over 0.1 eV for 29 (18%), by 1.12 eV at most, and only a higher one for 25. It found one for 1 of the 2 that had none.", "In 14 random cases with no spin in the narrower cells, VASP's r²SCAN+rVV10 gave the saddles' heights over their two ends within 0.008 eV of this program's on average (1.0% of their mean size), and 0.04 eV at worst."], "outcome": "On the lowest proposed path DFT found no saddle, and its products relaxed straight back to the reactants. The path may rise further, so the barrier is a lower bound for it. The top is no stationary point: DFT relaxed it with its reacting coordinates held where PET-MAD's path was highest, and with springs on any other bond within the adsorbate that was about to part.", "top_above_the_reactants_eV": {"covered": {"rev-vdW-DF2": 0.26, "r²SCAN+rVV10": 0.29, "optB88-vdW": 0.24, "RPBE": 0.56, "range": "0.32 eV, 95% of their mean size (0.05 eV without RPBE)"}, "clean": {"rev-vdW-DF2": 0.88, "r²SCAN+rVV10": 0.97, "optB88-vdW": 0.88, "RPBE": 1.32}}, "top_above_the_free_molecule_eV": {"covered": {"rev-vdW-DF2": -0.26, "r²SCAN+rVV10": -0.27, "optB88-vdW": -0.48, "RPBE": 0.82, "range": "1.30 eV, 284% of their mean size (0.22 eV without RPBE)", "signs": "differ, but only by RPBE's"}, "clean": {"rev-vdW-DF2": 0.33, "r²SCAN+rVV10": 0.36, "optB88-vdW": 0.13, "RPBE": 1.59}}, "rates": {"about": "By transition-state theory, at kT/h over the highest in free energy of the top and the two sides, with no tunnelling, diffusion or count of equivalent paths. Where two fragments meet, a constant is per site, and is to be multiplied by both coverages. The adsorbate's atoms vibrate harmonically on a rigid slab, with imaginary modes and those under 50 cm⁻¹ raised to that, which understates the entropy of what is loosely bound. They leave out the layer's own vibrations and the entropy of its arrangements. The products apart have no energy here, so no rise to them is counted.", "°C": [200, 300, 400], "forward": {"rev-vdW-DF2_zero_point_change_to_the_top_eV": -0.12, "rev-vdW-DF2_prefactor_over_the_top_at_300_°C_per_s": "6.0e+12", "log10_rate_constant_per_s": {"rev-vdW-DF2": [11.1, 11.5, 11.7], "r²SCAN+rVV10": [10.8, 11.2, 11.5], "optB88-vdW": [11.4, 11.7, 12.0], "RPBE": [7.9, 8.8, 9.5], "range": [3.5, 2.9, 2.5], "range_without_RPBE": [0.6, 0.5, 0.5]}}, "from_the_gas": {"about": "Of an ideal gas that is trapped at every collision, and then either leaves or takes this step, on 15 sites a nm².", "collisions_per_site_and_s_at_10_Pa": [4000.0, 3600.0, 3300.0], "log10_chance_per_collision": {"rev-vdW-DF2": [-1.5, -1.9, -2.2], "r²SCAN+rVV10": [-1.4, -1.8, -2.1], "optB88-vdW": [-0.1, -0.3, -0.7], "RPBE": [-13.1, -11.5, -10.3], "range": [13.0, 11.2, 9.6], "range_without_RPBE": [1.4, 1.6, 1.5]}}}, "in_rev-vdW-DF2": {"apart": {"CoH(PF3)4*": "no bond to the slab"}, "along_the_path": {"before": {"eV_against_the_top_on_the_structures_mesh": -0.25, "parting_Co1–H18_Å": 1.51, "bonded": "no bond to the slab"}, "top": {"eV_against_the_top_on_the_structures_mesh": 0.0, "parting_Co1–H18_Å": 1.82, "bonded": "H to 1 Si"}}, "at_the_top": {"bonds_to_the_slab_Å": {"H18–Si(l)": [1.86]}, "own_bonds_Å": {"Co1–P3": 2.1, "F2–P3": 1.58, "P3–F4": 1.58, "P3–F5": 1.58, "Co1–P7": 2.06, "F6–P7": 1.59, "P7–F8": 1.58, "P7–F9": 1.59, "Co1–P11": 2.06, "F10–P11": 1.59, "P11–F12": 1.58, "P11–F13": 1.59, "Co1–P15": 2.06, "F14–P15": 1.59, "P15–F16": 1.59, "P15–F17": 1.58, "Co1–H18": 1.82}, "bader_charge_e": -0.46, "bader_charges_e": {"Co1": -0.0, "F2": -0.79, "P3": 2.4, "F4": -0.79, "F5": -0.79, "F6": -0.81, "P7": 2.32, "F8": -0.79, "F9": -0.81, "F10": -0.81, "P11": 2.32, "F12": -0.79, "F13": -0.81, "F14": -0.81, "P15": 2.32, "F16": -0.81, "F17": -0.79}, "work_function_eV": {"the_layer_alone": 5.13, "with_it": 5.4}, "wavenumbers_cm-1": "421i 15 17 20 32 34 43 44 48 56 57 63 63 74 80 81 169 181 181 207 212 213 214 218 218 322 339 339 343 343 346 358 359 389 389 391 489 493 493 499 724 728 771 771 783 796 796 798 807 808 824 846 846 875", "structure_Å": "Co1 0.00 0.00 6.36; F2 1.20 -0.64 9.24; P3 -0.01 0.01 8.46; F4 -1.18 -0.72 9.23; F5 -0.06 1.38 9.22; F6 -2.96 0.28 5.29; P7 -1.79 0.98 6.10; F8 -2.65 1.41 7.36; F9 -1.84 2.39 5.35; F10 1.18 -2.75 5.31; P11 0.01 -2.05 6.12; F12 0.06 -2.99 7.39; F13 -1.20 -2.77 5.39; F14 1.77 2.43 5.33; P15 1.76 1.05 6.12; F16 3.00 0.39 5.38; F17 2.55 1.56 7.40; H18 -0.02 -0.01 4.53; Si(l) -0.07 -0.04 2.67"}}, "notes": ["CoH(PF3)4* is taken as it lands from the gas, with no full bond from its Co to the slab. A form with one may be much lower, and may be the one in which it lands on another face.", "In RPBE the reactant lies above the free molecule at this structure, so barriers and rates from that state mean little there."], "run_times": ["a search for a fragment's layers with the learned potential PET-MAD (179 atoms): 16,302 s on 16 vCPUs (Intel Xeon).", "anneals by molecular dynamics, and relaxations with a learned potential, and not DFT (168 atoms): 153 s on one shared H100.", "relaxations with a learned potential, and not DFT (168 atoms): 1 s on one shared H100.", "rev-vdW-DF2 relaxation of a slab in our DFT code, 2 runs (168 atoms): 102 to 139 s each on 16 vCPUs (AMD EPYC).", "rev-vdW-DF2 single point on a slab in our DFT code, with a search for lower electronic states, 2 runs (168 atoms): 65 to 819 s each on 16 vCPUs (AMD EPYC).", "a search for a fragment's poses with the learned potential PET-MAD (186 atoms): 2,606 s on 16 vCPUs (AMD EPYC).", "a search for a step's saddles with the learned potential PET-MAD (186 atoms): 1,326 s on 16 vCPUs (AMD EPYC).", "rev-vdW-DF2 search for a saddle and its ends in our DFT code, with the learned potential PET-MAD choosing the steps (186 atoms): 5,181 s on 16 vCPUs (Intel Xeon).", "a run of our DFT code that needed more memory, 2 runs (168 to 186 atoms): 304 to 401 s each on 16 vCPUs (AMD EPYC, Intel Xeon).", "rev-vdW-DF2 single point on a slab in our DFT code, with a search for lower electronic states, 2 runs (168 to 186 atoms): 409 to 464 s each on 32 vCPUs (AMD EPYC).", "r²SCAN+rVV10 single point on a slab in our DFT code, with a search for lower electronic states, 2 runs (168 to 186 atoms): 497 to 782 s each on 16 vCPUs (AMD EPYC, Intel Xeon).", "optB88-vdW single point on a slab in our DFT code, with a search for lower electronic states, 2 runs (168 to 186 atoms): 140 to 261 s each on 16 vCPUs (AMD EPYC, Intel Xeon).", "RPBE single point on a slab in our DFT code, with a search for lower electronic states, 2 runs (168 to 186 atoms): 93 to 243 s each on 16 vCPUs (AMD EPYC, Intel Xeon).", "rev-vdW-DF2 force constants of an adsorbate by finite differences in our DFT code, 3 runs (186 atoms): 1,612 to 3,539 s each on 16 vCPUs (AMD EPYC, Intel Xeon)."]}